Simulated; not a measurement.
{"formula": "Rb4Pa3UO12", "space_group": "Im-3m", "property": "Bader charges", "method": {"name": "r²SCAN, with Bader's analysis of the density", "program": "our DFT code", "known_error": "In our tests on over 100 crystals, our DFT code's and VASP's mean charges of an element differed by 0.01 e in the median, and by about 0.3 e at most, in perchlorates, where our DFT code's match a calculation with all the electrons."}, "notes": ["A Bader charge is not an oxidation state: in a salt it's usually smaller, and in an alloy it also counts how the atoms share the space.", "Our own script averages the atoms' charges, and gives any maximum of the density on a bond between two like atoms of a non-metal or metalloid to those atoms.", "The values leave out spin–orbit coupling.", "The remaining notes are on the crystal's structure and ground state.", "Few compounds of Pa have been made, so a missing competing phase is likelier than usual.", "A partly filled 5f shell has several states in r²SCAN, and a calculation can end in one that is up to 0.1 eV per atom above the lowest, with another gap and another ranking of the magnetic orders.", "The ground state's moments on uranium are the spins alone, without the orbital moments that spin–orbit coupling brings. The real moments on uranium, and their order, may be quite different, or they may vanish.", "r²SCAN puts the filled 5f levels of uranium too high and the empty ones too low, so the real gap may be much wider than r²SCAN's, as it was by 1.5 to 2 eV in our tests of three dioxides.", "With spin–orbit coupling a gap in r²SCAN is usually too narrow, so it needn't be nearer the real one than the gap without.", "r²SCAN can choose the wrong magnetic order, or give one to a crystal that really has none."], "caution": "The crystal's structure or ground state is in some doubt; see the notes after the results.", "values": {"mean_charges_e": {"Rb": 0.84, "Pa": 2.96, "U": 2.81, "O": -1.25}, "mean_basin_volumes_Å3": {"Rb": 22.6, "Pa": 15.7, "U": 15.5, "O": 15.1}}, "structure": {"cell": {"a": 8.738}, "sites": [["Rb", "8c", 0.25, 0.25, 0.25], ["Pa", "6b", 0, 0.5, 0.5], ["U", "2a", 0, 0, 0], ["O", "12d", 0.25, 0, 0.5], ["O", "12e", 0.2486, 0, 0]], "relaxed_in": "r²SCAN", "starting_structure": "a calculated one from the Alexandria database"}, "ground_state": {"method": "r²SCAN", "program": "our DFT code", "energy_above_hull_meV_per_atom": 1, "magnetic_order": "ferromagnetic", "kind_of_order_is_decided_in_this_method": false}, "notes_on_the_results": {"notes": ["The remaining notes are on the crystal's structure and ground state.", "The magnetic order is undecided, since the lowest states are too close to rank with confidence. The spins lie 7.6 Å or more apart and hardly couple, so they would be paramagnetic at all but the lowest temperatures."]}, "run_times": {"this_property": ["Our DFT code, r²SCAN single point with Bader charges (20 atoms, 6×6×6 k-mesh, spin-polarised): 12 s on 16 vCPUs (AMD EPYC)."]}}